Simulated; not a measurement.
{"formula": "K2Zn(NH2)4", "space_group": "P-1", "property": "phonon spectrum", "method": {"name": "harmonic phonons by finite displacements in r²SCAN", "program": "The DFT code for the forces and phonopy 4.13 for the interpolation, with our own scripts for the force constants and sums", "known_error": "In our tests of r²SCAN on insulators without moments, the highest optical frequency at Γ, without any longitudinal shift, was typically 1.3% from the measured one (91 crystals) and the entropy at 298 K 1.2% (62), with nine in ten within about 6 and 4%, but one soft polar mode was 30% too low."}, "notes": ["The force constants are from frozen waves at 8 distinct wavevectors, on a superlattice that is at least 13 Å across.", "The LO–TO splitting is from Born charges and ε∞ found by perturbation theory with r²SCAN.", "The sums over the modes are given whether or not the crystal survives to each temperature, and leave out anharmonicity and thermal expansion.", "An instability between the calculated wavevectors could be missed, as could a weak one to a uniform strain.", "The Debye temperature is that of a Debye spectrum with the same mean frequency, and can lie far from the usual one, which rests on the sound waves.", "The dispersion's lines are in the reciprocal axes of the conventional cell, and run from Γ up to the wave that doubles the primitive cell. A point with * is interpolated, which is least sure for the lowest branches, and can make a real mode imaginary. At ζ = 0 the longitudinal modes have their shift for that direction.", "Wavevectors q are in the reciprocal axes of the conventional cell.", "The remaining notes are on the crystal's structure and ground state.", "The gap in r²SCAN is typically 20 to 30% too narrow, by our tests."], "caution": "Some of these results are doubtful; see the notes after them.", "structure": {"cell": {"a": 6.688, "b": 7.427, "c": 7.888, "alpha": 72.67, "beta": 84.77, "gamma": 63.98}, "sites": [["K", "2i", 0.2036, 0.0639, 0.3203], ["K", "2i", 0.2499, 0.0026, 0.8654], ["Zn", "2i", 0.2845, 0.6003, 0.2306], ["N", "2i", 0.0744, 0.7262, 0.415], ["N", "2i", 0.0986, 0.694, 0.0024], ["N", "2i", 0.4601, 0.2812, 0.3323], ["N", "2i", 0.5039, 0.7343, 0.1812], ["H", "2i", 0.0311, 0.344, 0.5549], ["H", "2i", -0.0027, 0.6196, 0.0349], ["H", "2i", 0.1784, 0.6537, 0.5262], ["H", "2i", 0.2086, 0.6141, 0.9226], ["H", "2i", 0.3886, 0.3484, 0.7098], ["H", "2i", 0.3843, 0.7308, 0.6517], ["H", "2i", 0.4115, 0.2531, 0.4604], ["H", "2i", 0.3995, 0.317, 0.9179]], "relaxed_in": "r²SCAN", "starting_structure": "a calculated one from the Materials Project"}, "values": {"has_imaginary_modes": null, "highest_frequency_cm-1": 3477, "optical_frequencies_at_gamma_cm-1": [61, 63, 81, 86, 91, 98, 105, 107, 108, 110, 111, 116, 124, 140, 141, 150, 151, 154, 166, 176, 181, 188, 199, 209, 210, 215, 216, 232, 242, 242, 272, 287, 297, 313, 359, 364, 367, 371, 380, 382, 397, 400, 406, 409, 426, 428, 430, 595, 602, 618, 622, 631, 645, 662, 680, 687, 690, 709, 723, 730, 735, 750, 761, 1539, 1543, 1549, 1552, 1570, 1579, 1580, 1583, 3389, 3389, 3390, 3391, 3392, 3394, 3396, 3397, 3461, 3464, 3467, 3469, 3473, 3475, 3476, 3476], "frequencies_at_zone_boundary_cm-1": {"q = (1/2, 1/2, 0)": [25, 42, 44, 67, 75, 82, 85, 92, 97, 97, 100, 103, 107, 110, 116, 118, 138, 142, 150, 158, 160, 167, 178, 188, 198, 201, 205, 206, 213, 228, 230, 242, 247, 261, 262, 298, 338, 363, 366, 369, 375, 383, 387, 393, 401, 410, 413, 425, 427, 459, 599, 604, 612, 630, 633, 643, 670, 682, 688, 703, 712, 723, 725, 736, 747, 766, 1530, 1544, 1551, 1561, 1571, 1572, 1579, 1591, 3389, 3390, 3391, 3391, 3392, 3393, 3397, 3397, 3461, 3465, 3468, 3468, 3472, 3475, 3475, 3477], "q = (0, 0, 1/2)": [32, 37, 45, 50, 60, 81, 91, 91, 100, 101, 104, 108, 109, 114, 117, 119, 133, 138, 152, 152, 159, 162, 177, 184, 190, 192, 210, 215, 221, 229, 234, 242, 252, 264, 301, 309, 312, 351, 354, 369, 374, 374, 396, 396, 406, 408, 421, 425, 438, 441, 599, 601, 620, 627, 641, 648, 656, 673, 690, 703, 714, 714, 725, 730, 750, 755, 1535, 1548, 1548, 1558, 1570, 1571, 1577, 1584, 3389, 3389, 3391, 3391, 3393, 3393, 3397, 3398, 3461, 3464, 3468, 3468, 3472, 3475, 3476, 3476], "q = (0, 1/2, 1/2)": [34, 50, 56, 64, 73, 82, 85, 89, 89, 91, 99, 103, 107, 114, 121, 124, 138, 141, 150, 152, 168, 176, 179, 179, 196, 199, 209, 211, 216, 222, 234, 238, 253, 257, 280, 291, 329, 344, 359, 365, 370, 385, 386, 391, 396, 407, 422, 425, 433, 460, 602, 606, 632, 635, 645, 653, 658, 673, 693, 706, 706, 712, 722, 727, 754, 756, 1536, 1546, 1549, 1558, 1569, 1573, 1577, 1583, 3389, 3390, 3391, 3391, 3393, 3393, 3397, 3398, 3461, 3464, 3468, 3468, 3472, 3475, 3476, 3476], "q = (0, 1/2, 0)": [36, 42, 67, 71, 75, 80, 82, 86, 92, 97, 100, 103, 104, 115, 118, 124, 142, 148, 148, 150, 168, 176, 181, 181, 192, 198, 203, 206, 216, 226, 240, 241, 245, 271, 280, 304, 326, 347, 354, 363, 380, 384, 390, 395, 400, 400, 414, 424, 430, 445, 603, 607, 618, 627, 639, 645, 666, 689, 690, 691, 704, 720, 736, 745, 751, 758, 1540, 1543, 1549, 1552, 1571, 1579, 1580, 1581, 3389, 3390, 3391, 3391, 3393, 3393, 3397, 3397, 3461, 3464, 3467, 3469, 3473, 3475, 3476, 3476], "q = (1/2, 0, 1/2)": [40, 41, 56, 70, 72, 76, 83, 85, 88, 96, 100, 103, 109, 115, 117, 119, 136, 141, 154, 159, 164, 166, 179, 185, 194, 200, 205, 213, 215, 226, 229, 233, 242, 251, 283, 295, 324, 341, 364, 377, 380, 384, 386, 403, 409, 412, 423, 427, 431, 456, 598, 611, 613, 626, 631, 632, 670, 685, 691, 697, 709, 717, 720, 724, 758, 764, 1540, 1545, 1548, 1552, 1565, 1578, 1583, 1587, 3389, 3390, 3391, 3391, 3392, 3393, 3396, 3398, 3461, 3465, 3467, 3469, 3473, 3475, 3475, 3476], "q = (1/2, 0, 0)": [49, 54, 63, 66, 68, 78, 79, 82, 95, 99, 99, 101, 109, 111, 115, 123, 135, 141, 146, 162, 167, 176, 180, 183, 190, 196, 203, 206, 212, 228, 233, 236, 256, 259, 264, 301, 338, 361, 362, 371, 376, 382, 390, 392, 406, 414, 425, 426, 432, 432, 600, 606, 613, 623, 624, 634, 670, 680, 683, 707, 708, 720, 729, 742, 752, 770, 1529, 1545, 1551, 1561, 1571, 1571, 1581, 1591, 3389, 3390, 3390, 3391, 3392, 3393, 3397, 3397, 3461, 3465, 3468, 3468, 3472, 3475, 3476, 3476], "q = (1/2, 1/2, 1/2)": [52, 54, 55, 64, 77, 83, 83, 89, 92, 97, 98, 100, 101, 110, 113, 119, 139, 140, 155, 160, 164, 166, 175, 181, 189, 194, 202, 211, 222, 234, 237, 237, 245, 248, 281, 302, 321, 338, 366, 368, 375, 382, 392, 407, 407, 412, 424, 428, 429, 448, 593, 608, 622, 628, 635, 640, 668, 690, 690, 699, 706, 716, 718, 727, 755, 766, 1539, 1545, 1547, 1552, 1565, 1576, 1584, 1587, 3389, 3390, 3391, 3391, 3393, 3393, 3397, 3398, 3461, 3465, 3467, 3469, 3472, 3474, 3475, 3476]}, "dispersion_cm-1": {"(ζ, 0, 0)": {"ζ = 0": [0, 0, 0, 61, 63, 81, 86, 91, 98, 105, 107, 108, 111, 115, 117, 124, 141, 141, 150, 151, 155, 166, 176, 183, 193, 199, 209, 210, 215, 217, 240, 243, 259, 272, 288, 297, 323, 364, 366, 367, 374, 380, 389, 400, 405, 409, 419, 426, 430, 431, 600, 602, 618, 622, 631, 645, 662, 683, 687, 690, 709, 723, 735, 738, 750, 761, 1539, 1544, 1549, 1552, 1570, 1580, 1580, 1583, 3389, 3389, 3390, 3391, 3393, 3394, 3396, 3397, 3461, 3464, 3467, 3469, 3473, 3475, 3476, 3476], "ζ = 1/4*": [31, 34, 46, 64, 67, 80, 84, 90, 96, 97, 103, 105, 108, 110, 116, 128, 134, 142, 147, 157, 165, 170, 177, 183, 194, 196, 206, 209, 214, 218, 235, 248, 258, 262, 269, 307, 330, 362, 365, 368, 378, 382, 386, 391, 402, 416, 421, 428, 430, 434, 596, 607, 615, 622, 631, 635, 666, 681, 688, 696, 708, 722, 733, 739, 752, 765, 1532, 1545, 1550, 1558, 1568, 1575, 1581, 1588, 3389, 3390, 3390, 3391, 3392, 3393, 3396, 3397, 3461, 3465, 3467, 3469, 3472, 3475, 3476, 3476], "ζ = 1/2": [49, 54, 63, 66, 68, 78, 79, 82, 95, 99, 99, 101, 109, 111, 115, 123, 135, 141, 146, 162, 167, 176, 180, 183, 190, 196, 203, 206, 212, 228, 233, 236, 256, 259, 264, 301, 338, 361, 362, 371, 376, 382, 390, 392, 406, 414, 425, 426, 432, 432, 600, 606, 613, 623, 624, 634, 670, 680, 683, 707, 708, 720, 729, 742, 752, 770, 1529, 1545, 1551, 1561, 1571, 1571, 1581, 1591, 3389, 3390, 3390, 3391, 3392, 3393, 3397, 3397, 3461, 3465, 3468, 3468, 3472, 3475, 3476, 3476]}, "(0, ζ, 0)": {"ζ = 0": [0, 0, 0, 61, 63, 81, 87, 91, 98, 105, 107, 108, 110, 112, 116, 124, 141, 145, 151, 151, 155, 166, 176, 182, 189, 199, 209, 210, 217, 218, 241, 243, 265, 272, 287, 297, 316, 364, 364, 367, 380, 382, 388, 400, 403, 407, 409, 426, 428, 430, 602, 602, 622, 631, 635, 645, 662, 681, 690, 692, 709, 724, 733, 746, 750, 761, 1539, 1543, 1550, 1552, 1571, 1579, 1580, 1583, 3389, 3389, 3390, 3391, 3392, 3394, 3396, 3397, 3461, 3464, 3467, 3469, 3473, 3475, 3476, 3476], "ζ = 1/4*": [24, 27, 50, 65, 68, 78, 87, 92, 94, 100, 101, 105, 109, 113, 119, 121, 140, 147, 149, 150, 163, 167, 177, 186, 189, 199, 207, 212, 215, 219, 240, 244, 253, 273, 282, 299, 325, 349, 360, 365, 379, 385, 389, 399, 400, 403, 414, 425, 429, 438, 601, 606, 619, 629, 638, 644, 664, 685, 689, 692, 706, 722, 734, 745, 751, 760, 1539, 1543, 1550, 1552, 1571, 1579, 1580, 1582, 3389, 3390, 3391, 3391, 3393, 3393, 3396, 3397, 3461, 3464, 3467, 3469, 3473, 3475, 3476, 3476], "ζ = 1/2": [36, 42, 67, 71, 75, 80, 82, 86, 92, 97, 100, 103, 104, 115, 118, 124, 142, 148, 148, 150, 168, 176, 181, 181, 192, 198, 203, 206, 216, 226, 240, 241, 245, 271, 280, 304, 326, 347, 354, 363, 380, 384, 390, 395, 400, 400, 414, 424, 430, 445, 603, 607, 618, 627, 639, 645, 666, 689, 690, 691, 704, 720, 736, 745, 751, 758, 1540, 1543, 1549, 1552, 1571, 1579, 1580, 1581, 3389, 3390, 3391, 3391, 3393, 3393, 3397, 3397, 3461, 3464, 3467, 3469, 3473, 3475, 3476, 3476]}, "(0, 0, ζ)": {"ζ = 0": [0, 0, 0, 61, 63, 81, 86, 91, 98, 105, 107, 108, 110, 112, 120, 124, 141, 141, 151, 152, 154, 166, 176, 184, 188, 202, 209, 210, 217, 224, 238, 243, 247, 272, 297, 302, 313, 361, 364, 367, 372, 380, 385, 400, 406, 409, 423, 426, 430, 438, 597, 602, 619, 622, 631, 645, 662, 680, 689, 690, 709, 725, 732, 736, 750, 761, 1539, 1543, 1549, 1552, 1571, 1579, 1580, 1583, 3389, 3389, 3390, 3391, 3393, 3394, 3396, 3397, 3461, 3464, 3467, 3469, 3473, 3475, 3476, 3476], "ζ = 1/4*": [15, 24, 35, 54, 65, 76, 90, 95, 98, 102, 106, 108, 111, 112, 118, 121, 137, 140, 151, 152, 156, 165, 176, 185, 188, 196, 210, 215, 217, 226, 237, 242, 249, 268, 297, 308, 312, 353, 361, 367, 374, 379, 390, 397, 404, 409, 422, 426, 434, 440, 598, 601, 620, 627, 632, 645, 662, 676, 689, 695, 711, 724, 725, 733, 750, 758, 1536, 1546, 1548, 1555, 1570, 1576, 1579, 1584, 3389, 3389, 3391, 3391, 3393, 3394, 3396, 3397, 3461, 3464, 3468, 3469, 3473, 3475, 3476, 3476], "ζ = 1/2": [32, 37, 45, 50, 60, 81, 91, 91, 100, 101, 104, 108, 109, 114, 117, 119, 133, 138, 152, 152, 159, 162, 177, 184, 190, 192, 210, 215, 221, 229, 234, 242, 252, 264, 301, 309, 312, 351, 354, 369, 374, 374, 396, 396, 406, 408, 421, 425, 438, 441, 599, 601, 620, 627, 641, 648, 656, 673, 690, 703, 714, 714, 725, 730, 750, 755, 1535, 1548, 1548, 1558, 1570, 1571, 1577, 1584, 3389, 3389, 3391, 3391, 3393, 3393, 3397, 3398, 3461, 3464, 3468, 3468, 3472, 3475, 3476, 3476]}}, "density_of_states": {"bin_width_cm-1": 200, "percent_of_modes": [29, 20, 7, 17, 0, 0, 0, 9, 0, 0, 0, 0, 0, 0, 0, 0, 9, 9]}, "mean_frequency_cm-1": 991, "mean_frequency_by_element_cm-1": {"K": 120, "Zn": 155, "N": 438, "H": 1590}, "debye_temperature_of_the_mean_frequency_K": 1902, "widest_gap_cm-1": 1798, "branch_groups": [{"branches": 50, "range_cm-1": [0, 460], "kinetic_energy_percent": {"N": 43, "K": 24, "H": 22, "Zn": 12}}, {"branches": 16, "range_cm-1": [593, 770], "kinetic_energy_percent": {"H": 93}}, {"branches": 8, "range_cm-1": [1529, 1591], "kinetic_energy_percent": {"H": 93}}, {"branches": 8, "range_cm-1": [3389, 3398], "kinetic_energy_percent": {"H": 96}}, {"branches": 8, "range_cm-1": [3461, 3477], "kinetic_energy_percent": {"H": 92}}], "zero_point_energy_meV_per_atom": 184.3, "vibrational_free_energy_meV_per_atom": {"50 K": 184, "100 K": 182, "200 K": 173, "298 K": 158, "600 K": 84, "1000 K": -56}, "vibrational_entropy_J_per_K_mol_atoms": {"50 K": 1.9, "100 K": 5.6, "200 K": 12.1, "298 K": 17.4, "600 K": 28.7, "1000 K": 38.4}, "isochoric_heat_capacity_J_per_K_mol_atoms": {"50 K": 3.4, "100 K": 7.2, "200 K": 11.8, "298 K": 14.4, "600 K": 17.9, "1000 K": 20.1}, "isochoric_specific_heat_at_298_K_J_per_g_K": 1.04, "mean_on_site_force_constant_N_per_m": {"K": 41, "Zn": 167, "N": 525, "H": 251}, "rms_displacement_along_one_axis_at_298_K_Å": null, "rms_displacement_along_one_axis_at_0_K_Å": null, "rms_displacement_by_axis_at_298_K_Å": null}, "ground_state": {"method": "r²SCAN", "program": "dft", "energy_above_hull_meV_per_atom": 0, "magnetic_order": "none"}, "notes_on_the_results": {"notes": ["The optical frequencies at Γ are without the shift of the longitudinal modes, which takes none above the highest.", "The zone's boundary is listed only where a wave doubles the cell. The softest mode there has 38% of its kinetic energy on Zn, 35% on K and 23% on N. H moves furthest.", "A mode at Γ or on the zone's boundary is too soft, beside the calculation's noise, to be sure of its frequency or that it's real, so the displacements are unsettled and may be far off, and the sums at 50 to 200 K are less sure than the rest."]}, "run_times": {"this_property": ["r²SCAN single point, 415 runs: from 5 s (30 atoms, 4×4×4 k-mesh) to 52 s (60 atoms, 32 k-points) on 16 vCPUs, summing to 2.1 h.", "r²SCAN DFPT permittivity and Born charges with their ground state (30 atoms, 48 k-points, further k-points of its own for the field's response): 45 s on 16 vCPUs (Intel Xeon).", "phonopy, phonon spectrum and thermal properties from given force constants (30 atoms): 55 s on 4 vCPUs (Intel Xeon).", "phonopy, phonon density of states from given force constants (30 atoms): 21 s on 4 vCPUs (Intel Xeon).", "phonopy, phonon dispersion from given force constants (30 atoms): 2 s on 4 vCPUs (Intel Xeon).", "Together these used 34 vCPU-hours."]}}